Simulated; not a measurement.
{"formula": "La2O2Te", "space_group": "I4/mmm", "property": "surface energy and band edges", "of": {"face": "(0 0 1)", "termination": "half a plane of Te, with La at 2.09 Å beneath it as cut"}, "method": {"name": "r²SCAN on a slab, with HSE06 for the band edges that are marked so", "program": "dft", "known_error": "In our tests on ten faces, ionisation energies were on average 0.4 eV off in HSE06 and 0.8 in r²SCAN, and up to 1.1 and 1.7 too low (MgO), and seven faces' affinities 0.3 and 0.4 eV off on average, and up to 0.9 and 1.2; the surface energy is untested."}, "notes": ["The band edges are the crystal's own, and leave out the face's states in the gap.", "The cut leaves half of one plane on each side, and a face that ends in a whole plane can have very different values.", "The cut breaks 23.4 La–Te (3.59 Å) bonds per nm², for the two new faces together.", "The slab is bare and stoichiometric. A learned potential (PET-OMat) chose its cut and starting positions, from which r²SCAN relaxed it, with its middle held. A reconstruction may have been missed.", "The remaining notes are on the crystal's structure and ground state.", "The gap in r²SCAN is typically 20 to 30% too narrow, by our tests.", "With spin–orbit coupling a gap in r²SCAN is usually too narrow, so it needn't be nearer the real one than the gap without."], "structure": {"cell": {"a": 4.131, "c": 13.159}, "sites": [["La", "4e", 0, 0, 0.3409], ["O", "4d", 0, 0.5, 0.25], ["Te", "2a", 0, 0, 0]], "relaxed_in": "r²SCAN", "starting_structure": "a measured one from the Crystallography Open Database", "slab": {"atoms": 30, "thickness_A": 19.7, "surface_cell": {"a": 5.84, "b": 5.84, "gamma": 90.0}}}, "values": {"surface_energy_J_per_m2": 0.71, "ionisation_energy_eV": 6.13, "electron_affinity_eV": 3.67, "ionisation_energy_hse06_eV": 6.37, "electron_affinity_hse06_eV": 3.6, "gap_at_face_eV": 2.22, "empty_surface_states_below_conduction_bottom_eV": 0.24, "tensile_surface_stress_averaged_over_directions_N_per_m": 0.0, "outer_atoms_move_out_from_slab_middle_A": {"Te": -0.32}}, "ground_state": {"method": "r²SCAN", "program": "dft", "energy_above_hull_meV_per_atom": 0, "magnetic_order": "none"}, "notes_on_the_results": {"notes": ["The values leave out spin–orbit coupling, which takes the crystal's gap from 2.46 to 2.27 eV, and can move both band edges."]}, "run_times": {"this_property": ["The learned potential PET-OMat, first guess at the structure, which DFT may not use (5 atoms): 6 s on 4 vCPUs (AMD EPYC).", "The learned potential PET-OMat, screening and relaxations of candidate slabs, 3 runs (at most 128 atoms): from 36 s (1 face) to 1.7 min (12 faces) on 16 vCPUs (AMD EPYC), summing to 3.1 min.", "r²SCAN relaxation in a fixed cell (20 atoms, 9 k-points, cell with vacuum, 4 steps): 23 s on 4 vCPUs (AMD EPYC).", "r²SCAN relaxation in a fixed cell, 7 runs (cell with vacuum): from 12 s (30 atoms, 9 k-points, 5 steps) to 43 s (60 atoms, 6 k-points, 6 steps) on 16 vCPUs, summing to 2.7 min.", "r²SCAN single point, 11 runs: from 7 s (5 atoms, 120 k-points) to 54 s (30 atoms, 16 k-points, cell with vacuum) on 4 vCPUs (AMD EPYC), summing to 3.9 min.", "r²SCAN single point, 5 runs (cell with vacuum): from 14 s (40 atoms, 4 k-points) to 22 s (60 atoms, 9 k-points) on 16 vCPUs (AMD EPYC), summing to 92 s.", "r²SCAN single point with band energies, 4 runs (cell with vacuum): from 38 s (30 atoms, 16 k-points, bands at 28 k-points) to 69 s (60 atoms, 9 k-points, bands at 20 k-points) on 16 vCPUs (AMD EPYC), summing to 3.2 min.", "r²SCAN single point with band energies, 2 runs (5 atoms, bands at 1 k-point): 5 s (75 k-points) and 6 s (147 k-points) on 4 vCPUs (AMD EPYC).", "HSE06 single point with band energies (5 atoms, 147 k-points, bands at 4 k-points): 12 s on 16 vCPUs (AMD EPYC).", "HSE06 single point, 4 runs (cell with vacuum): from 3.4 min (20 atoms, 9 k-points) to 50 min (40 atoms, 4 k-points) on 16 vCPUs (AMD EPYC), summing to 66 min.", "Together these used 21 vCPU-hours.", "These runs were for 4 cuts of its faces together."]}}